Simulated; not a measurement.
{"formula": "TiI2Cl", "space_group": "Amm2", "property": "band gap", "method": {"name": "HSE06, without phonons or spin–orbit coupling, but for the values that name the coupling", "program": "dft", "known_error": "In our tests on 44 magnetic insulators of 3d metals, HSE06 missed the measured gap, mostly an edge of absorption, by 0.7 eV on average, and was usually too wide."}, "notes": ["Whether the gap is direct is judged in the zone of the magnetic cell, which is 4 times as large as the crystal's primitive cell and folds its bands.", "HSE06 can hold up moments and open a false gap in a compound that is really a metal, as many with one d electron or a mixed valence are.", "That is with the moments along c, and is only an estimate, since a magnet's band edges may be other states in the two methods.", "The remaining notes are on the crystal's structure and ground state.", "r²SCAN+U+rVV10 can choose the wrong magnetic order, or give one to a crystal that really has none.", "A U can give moments to a compound with one d electron that really has none, as it does the metal SrVO₃, and VO₂, whose ions really pair."], "values": {"band_gap_eV": 2.23, "gap_type": "direct", "least_direct_gap_eV": 2.23, "band_gap_with_spin_orbit_eV": 2.19, "sizes_of_the_largest_moments_within_atomic_spheres_μB": {"Ti": 0.77}}, "structure": {"cell": {"a": 6.371, "b": 12.047, "c": 7.105}, "sites": [["Ti", "4c", 0.2591, 0, 0], ["I", "2a", 0, 0, 0.3219], ["I", "2b", 0.5, 0, 0.669], ["I", "4d", 0, 0.1657, 0.8504], ["Cl", "4e", 0.5, 0.1376, 0.1322]], "relaxed_in": "r²SCAN+U+rVV10 (U = 1.4 eV on Ti)", "starting_structure": "a calculated one from the Open Quantum Materials Database"}, "ground_state": {"method": "r²SCAN+U+rVV10", "program": "dft", "energy_above_hull_meV_per_atom": 36, "band_gap_eV": 1.44, "band_gap_with_spin_orbit_eV": 1.4, "magnetic_order": "antiferromagnetic"}, "notes_on_the_results": {"notes": ["The gap with spin–orbit coupling is HSE06's, less the 0.04 eV that the coupling takes from the gap in r²SCAN+U+rVV10 on this structure."]}, "run_times": {"this_property": ["HSE06 single point with band energies (32 atoms, 9 k-points, bands at 1 k-point, spin-polarised): 1.7 min on 32 vCPUs (Intel Xeon)."]}}